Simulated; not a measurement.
{"formula": "Pt5Cu7", "space_group": "C222", "property": "orbital make-up of the electronic states", "method": {"name": "r²SCAN, with Löwdin's projections of the states", "program": "our DFT code", "known_error": "In our tests on 61 crystals, our DFT code and VASP agreed within 0.05 eV on a centre and 1 point on a share nine times in ten, but another choice of orbitals often changes a share by 10 to 60% of itself, and typically moves a centre by 0.1 eV, or by 0.3 for an early metal's d and 0.7 for a metal's p."}, "notes": ["Our DFT code projects the states on free atoms' orbitals, made orthogonal by Löwdin's method, and our own script averages over energy, so counts and shares are approximate.", "A shell's centre is the mean energy of the middle 80% of its filled states, over all its element's atoms, and its marks are the means around their 10% and 90% points. Its count includes its share of the bonds, so a formally empty shell has one too.", "Energies are from the Fermi level, and states are counted down to −12 eV. A shell may have gaps between its marks, so its centre is a mean and needn't be a level. Weight in a distant band can pull a mark far out, and the centre too.", "Densities of states are of both spins, and are converged to about 5%, except beside narrow peaks and in dips. Those at the Fermi level are averaged over about 0.1 eV, so beside a steep edge they take in its tail.", "The rest of the states lies in shells that aren't named, such as most elements' outer s, or in no orbital, as between the atoms. Most metals' empty p shells aren't projected on, so their neighbours' counts and shares take in part of that weight.", "These states are calculated without spin–orbit coupling, which would split Pt 5d."], "values": {"filled_shells": {"Pt 5d": {"electrons_per_atom": 9.1, "centre_eV": -3.52, "lower_mark_eV": -6.0, "upper_mark_eV": -0.9}, "Cu 3d": {"electrons_per_atom": 9.8, "centre_eV": -2.57, "lower_mark_eV": -4.3, "upper_mark_eV": -1.3}}, "states_at_the_fermi_level_per_eV_per_atom": 0.33, "mean_states_per_eV_per_atom_in_ranges_from_the_fermi_level": {"−1.5 to 0 eV": 1.18, "−0.3 to 0 eV": 0.43, "0 to 0.3 eV": 0.38, "0 to 1.5 eV": 0.33}, "shares_at_the_fermi_level_percent": {"Pt 5d": 55, "Cu 3d": 18, "the rest": 28}, "states_at_the_fermi_level_per_eV_per_atom_of_its_element": {"Pt 5d": 0.44, "Cu 3d": 0.1}}, "structure": {"cell": {"a": 5.27, "b": 7.522, "c": 8.055}, "sites": [["Pt", "2a", 0, 0, 0], ["Pt", "4i", 0, 0, 0.3358], ["Pt", "4k", 0.25, 0.25, 0.8297], ["Cu", "2b", 0, 0.5, 0], ["Cu", "4j", 0, 0.5, 0.3389], ["Cu", "4k", 0.25, 0.25, 0.1682], ["Cu", "4k", 0.25, 0.25, 0.4982]], "relaxed_in": "r²SCAN", "starting_structure": "a calculated one from the Alexandria database"}, "ground_state": {"method": "r²SCAN", "program": "our DFT code", "energy_above_hull_meV_per_atom": 24, "magnetic_order": "none"}, "notes_on_the_results": {"notes": ["Within 1.5 eV of the Fermi level the density of states, per eV and atom and averaged over about 0.1 eV, is highest (2.18) at the lower end of that range. Within 1.5 eV of the Fermi level it is lowest (0.28) at +1.30 eV."]}, "run_times": {"this_property": ["Our DFT code, r²SCAN single point with density of states (12 atoms, 320 k-points, 1,800-point k-mesh for the density of states): 78 s on 16 vCPUs (AMD EPYC)."]}}